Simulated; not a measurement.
{"formula": "ZnTe", "space_group": "P6_3mc", "property": "point defect", "of": {"defect": "N on Te's site"}, "method": {"name": "r²SCAN+rVV10 supercell at one k-point, searched from several starting structures in PBEsol, corrected for its size, and set against HSE06's band edges", "program": "VASP 6.6.1, with our DFT code for the band edges and the permittivity, and pydefect 0.10.1 for the correction", "known_error": "Twenty-four acceptors' levels were 0.26 eV from measured ones on average, and mostly too deep; formation energies were 0.5 eV off for Schottky and Frenkel pairs, nearly all in halides, and a like calculation of neutral oxygen vacancies was 0.8 eV off."}, "notes": ["Charges from +1 to −1 were calculated, in a supercell of 48 atoms whose images lie 11.1 Å apart. There, at one mean-value k-point, away from Γ, VASP relaxed ten defect structures with PBEsol, and then, with r²SCAN+rVV10, the best at each charge that the defect held. A relaxation stops, often at its first step in the second functional, once it is predicted to gain under 4 meV more in the first or 8 meV in the second, and that gain is counted. One that runs out of steps may have up to 50 meV left. The size correction (after Kumagai and Oba) uses a static permittivity of 9.8 to 10.3 by axis.", "N₂ is taken as no richer than at 1000 K and 1 bar, and all else is at 0 K.", "Only the nearest neighbours are listed, so longer bonds may be left out.", "The remaining notes are on the crystal's structure and ground state.", "A real form can lie above another if it is made at high pressure or temperature. DFT can also misrank two forms, as r²SCAN puts rutile above anatase, and hcp Co above bcc.", "The gap in r²SCAN+rVV10 is typically 20 to 30% too narrow, by our tests.", "With spin–orbit coupling a gap in r²SCAN+rVV10 is usually too narrow, so it needn't be nearer the real one than the gap without."], "caution": "Some of these results are doubtful; see the notes after them.", "values": {"host_band_gap_eV": 2.34, "stable_charges": [0, -1], "transition_levels": [{"charges": "0/-1", "above_valence_band_eV": 0.09, "below_conduction_band_eV": 2.26, "kind": "shallow acceptor"}], "formation_energy_with_fermi_level_at_valence_band_top_eV": {"0": 2.62, "-1": 2.71}, "formation_energy_with_fermi_level_in_mid_gap_eV": 1.54, "growth_for_these_energies": {"favours_the_defect": "most", "chemical_potentials_from_elements_at_0_K_eV": {"N": -1.03, "Te": -1.06}, "in_equilibrium_with": ["N₂ gas at 1000 K and 1 bar", "elemental Zn"]}}, "structure": {"cell": {"a": 4.288, "c": 7.065}, "sites": [["Zn", "2b", "1/3", "2/3", 0], ["Te", "2b", "1/3", "2/3", 0.3732]], "relaxed_in": "r²SCAN+rVV10", "starting_structure": "a measured one from the Crystallography Open Database"}, "ground_state": {"method": "r²SCAN+rVV10", "program": "our DFT code", "energy_above_hull_meV_per_atom": 6, "magnetic_order": "none"}, "notes_on_the_results": {"notes": ["Aligned by the mean electrostatic potential, HSE06's valence-band top lies 0.25 eV below r²SCAN+rVV10's, and its conduction-band bottom 0.21 eV above r²SCAN+rVV10's, whose gap is 1.88 eV with the supercell's settings. These values leave out spin–orbit coupling, which narrows the ground state's gap by 0.28 eV. Unless it is said below, a deep level stays put while those edges move, so its depth changes by that edge's shift.", "The level (0/−1) is shallow: no deeper state of its hole was found by a search that began in PBEsol, and a hydrogen-like model with a calculated band mass of 0.64 free-electron masses binds it by roughly 0.087 eV.", "At a charge of −1, it has 4 Zn at 1.98 Å, where Te had 4 Zn at 2.63 Å.", "With the Fermi level at the valence-band top, the formation energy is 3.81 eV at a charge of +1. By these runs that charge is never stable, and in a larger cell the defect may not keep it.", "The remaining notes are on the crystal's structure and ground state.", "The crystal lies 6 meV per atom above another structure of this formula, a measured one (COD 1540181) in space group F-43m."]}, "run_times": {"this_property": ["Our DFT code, r²SCAN single point, 2 runs (4 atoms): 5 s (108 k-points) and 8 s (486 k-points) on 4 vCPUs (AMD EPYC).", "Our DFT code, r²SCAN single point with band energies, 3 runs (4 atoms): from 5 s (108 k-points, bands at 3 k-points) to 9 s (108 k-points, bands at 64 k-points) on 4 vCPUs (AMD EPYC), summing to 21 s.", "Our DFT code, HSE06 single point with band energies (4 atoms, 108 k-points, bands at 2 k-points): 36 s on 16 vCPUs (AMD EPYC).", "Our DFT code, r²SCAN DFPT Γ-point phonons, permittivity and Born charges with their ground state (4 atoms, 196 k-points, 600-point k-mesh for the density and further k-points of its own for the field's response): 79 s on 4 vCPUs (AMD EPYC).", "pydefect, finite-size charge corrections, 9 runs: 2 to 3 s each on 4 vCPUs (AMD EPYC), summing to 20 s.", "Its runs, timed or not, include those on the perfect crystal, and any on an element, but not those behind its hull of competing phases."]}}